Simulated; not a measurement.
{"formula": "KClO4", "space_group": "Pnma", "property": "the electronic and static permittivities, Born charges and optical vibrations at Γ", "method": {"name": "the dielectric response, starting from the crystal as relaxed in B3LYP", "program": "our DFT code", "run_in": "B3LYP", "as_run": ["Our DFT code calculated the response to a field and the vibrations at Γ by perturbation theory in B3LYP, for the relaxed crystal. The force constants come from a coarser k-mesh than usual, and are corrected by the change that r²SCAN shows between the two."], "by_quantity": ["birefringence: B3LYP, of the electrons alone, at long wavelengths; in size", "refractive index: B3LYP, of the electrons alone, at long wavelengths"], "in_general": "Perturbation theory gives the electronic permittivity and, except in most magnets, the Born charges. Where it can't take the ground state's functional, another stands in. Harmonic vibrations give the ions' part. Against measurements, r²SCAN's electronic permittivity was typically 5% off (HSE06's 2%), at worst 31% high or 66% low, and the top frequency 3%. Across 120 crystals, r²SCAN's static permittivity was typically 4% off below 20, and 21% above. Our DFT code gives the electrons' response and force constants. A repeat uses VASP. Our own scripts take slopes where runs give only forces or Berry phases, impose symmetry and sum rules, find the modes, and apply Gonze and Lee's formulas."}, "notes": ["Our DFT code calculated the response to a field and the vibrations at Γ by perturbation theory in B3LYP, for the relaxed crystal. The force constants come from a coarser k-mesh than usual, and are corrected by the change that r²SCAN shows between the two."], "structure": {"cell": {"a": 8.99, "b": 5.85, "c": 7.41}, "sites": [["K", "4c", 0.1814, 0.25, 0.1589], ["Cl", "4c", 0.0659, 0.25, 0.6856], ["O", "4c", 0.185, 0.25, 0.5543], ["O", "4c", 0.4234, 0.25, 0.903], ["O", "8d", 0.079, 0.048, 0.7993]], "relaxed_in": "B3LYP", "starting_structure": "a measured one from the Crystallography Open Database"}, "values": {"electronic_permittivity": 2.07, "static_permittivity": 7.3, "refractive_index": 1.438, "birefringence": 0.003, "lowest_optical_vibration_at_Γ_in_cm⁻¹": 34, "highest_vibration_at_Γ_without_the_longitudinal_shift_in_cm⁻¹": 1177, "highest_vibration_at_Γ_with_the_longitudinal_shift_in_cm⁻¹": 1186}, "notes_on_the_results": {"notes": ["Electronic permittivity ε∞, with the ions held: 2.07 along a, 2.07 along b and 2.07 along c, with a mean of 2.07. Well below the gap and above the vibrations, the mean gives a refractive index of 1.438, and the birefringence is 0.003.", "Born charges in e, as means over directions: K +1.24, Cl +3.20, O1 −1.09 (principal values −1.76, −0.76 and −0.75), O2 −1.08 (principal values −1.83, −0.72 and −0.68), O3 −1.14 (principal values −1.87, −0.79 and −0.75).", "Static permittivity, with the ions free and the cell held: 5.73 along a, 10.0 along b and 6.05 along c, with a mean of 7.26. Of the 5.20 that the ions add to the mean, 1.83 comes from the vibration at 45 cm⁻¹ (kinetic energy 70% O and 27% K), 0.61 from that at 96 cm⁻¹ (56% O and 39% K) and 0.54 from that at 77 cm⁻¹ (65% O, 25% K and 11% Cl). The polar vibrations' mean frequency, weighted by what each adds and taken over inverse squares, is 63 cm⁻¹.", "Optical vibrations at Γ, without the longitudinal shift, run from 34 to 1177 cm⁻¹, and number 69. The lowest one's kinetic energy is 62% O and 38% K, and the highest one's 55% O and 45% Cl. With the field that a long polar wave brings, the highest frequency in any direction is 1186 cm⁻¹."]}, "run_times": {"this_calculation": ["Our DFT code, B3LYP DFPT Γ-point phonons with their ground state (24 atoms, 12 k-points): 18 min on 16 vCPUs (AMD EPYC).", "Our DFT code, r²SCAN DFPT Γ-point phonons with their ground state, 2 runs (24 atoms): 23 s (24 k-points) and 35 s (12 k-points) on 16 vCPUs (AMD EPYC).", "Our DFT code, B3LYP single point (24 atoms, 8 k-points): 13 s on 16 vCPUs (AMD EPYC).", "Our DFT code, B3LYP DFPT permittivity and Born charges with their ground state (24 atoms, 8 k-points): 4.6 min on 16 vCPUs (Intel Xeon).", "Together these used 6.2 vCPU-hours."]}}